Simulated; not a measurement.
{"formula": "RbMgFe2Br8", "space_group": "P1", "property": "orbital make-up of the electronic states", "method": {"name": "r²SCAN+U+rVV10 (U = 2.5 eV on Fe), with Löwdin's projections of the states", "program": "our DFT code", "known_error": "In our tests on eleven compounds of Cr to Ni, VASP's U, which acts on other orbitals than our DFT code's, gave the d states 1 to 9 points more of the valence edge, in one made the lowest empty state another band's, and moved the d states' centre up by up to 0.4 eV and the anion's p down by up to 0.6 in the five where those were compared, while another choice of orbitals often changes a share by 10 to 60% of itself."}, "notes": ["Our DFT code projects the states on free atoms' orbitals, made orthogonal by Löwdin's method, and our own script averages over energy, so counts and shares are approximate.", "A shell's centre is the mean energy of the middle 80% of its filled states, over all its element's atoms, and its marks are the means around their 10% and 90% points. Its count includes its share of the bonds, so a formally empty shell has one too.", "Energies are from the valence-band top, and states are counted down to −12 eV, or −17 for Rb 4p and Br 4p. A shell may have gaps between its marks, so its centre is a mean and needn't be a level. Weight in a distant band can pull a mark far out, and the centre too.", "The U lowers the filled states of the shell that it acts on and raises the empty ones, so these figures depend on its size.", "The shares of the highest filled and the lowest empty state are means over any states that are degenerate with them. Those within 0.3 eV can differ, since a flatter band nearby can outweigh that state.", "The rest of the states lies in shells that aren't named, such as most elements' outer s, or in no orbital, as between the atoms. Most metals' empty p shells aren't projected on, so their neighbours' counts and shares take in part of that weight.", "These states are calculated without spin–orbit coupling, which would split Br 4p and Rb 4p.", "The remaining notes are on the crystal's structure and ground state.", "In our tests on five chlorides and bromides, the gap in r²SCAN with a U was up to 1.5 eV too narrow.", "r²SCAN+U+rVV10 can choose the wrong magnetic order, or give one to a crystal that really has none.", "With a U, an order of the d orbitals can distort a crystal far more than it really does."], "caution": "The crystal's structure or ground state is in some doubt; see the notes after the results.", "structure": {"cell": {"a": 6.631, "b": 6.66, "c": 9.419, "alpha": 90.17, "beta": 90.55, "gamma": 119.67}, "sites": [["Rb", "1a", 0, 0, 0], ["Mg", "1a", 0.0024, 0.0011, 0.5348], ["Fe", "1a", 0.3327, 0.6645, 0.2754], ["Fe", "1a", 0.6709, 0.337, 0.7627], ["Br", "1a", 0.0239, 0.3374, 0.6827], ["Br", "1a", 0.319, 0.9796, 0.6823], ["Br", "1a", 0.3244, 0.3183, 0.3469], ["Br", "1a", 0.329, 0.6614, 0.0288], ["Br", "1a", 0.6588, 0.3228, 0.0175], ["Br", "1a", 0.6686, 0.6869, 0.681], ["Br", "1a", 0.6795, 0.0039, 0.3466], ["Br", "1a", 0.9945, 0.6751, 0.3455]], "relaxed_in": "r²SCAN+U+rVV10 (U = 2.5 eV on Fe)", "starting_structure": "a calculated one from the Alexandria database"}, "values": {"filled_shells": {"Rb 4p": {"electrons_per_atom": 6.0, "centre_eV": -10.22, "lower_mark_eV": -10.3, "upper_mark_eV": -10.2}, "Fe 3d": {"electrons_per_atom": 6.1, "centre_eV": -5.11, "lower_mark_eV": -7.4, "upper_mark_eV": -1.3}, "Br 4p": {"electrons_per_atom": 5.6, "centre_eV": -2.45, "lower_mark_eV": -4.3, "upper_mark_eV": -1.1}}, "shares_within_0.3_eV_of_the_valence_band_top_percent": {"Fe 3d": 68, "Br 4p": 30, "the rest": 2}, "shares_within_0.3_eV_of_the_conduction_band_bottom_percent": {"Fe 3d": 77, "Br 4p": 20, "the rest": 3}, "shares_of_the_highest_filled_state_percent": {"Fe 3d": 66, "Br 4p": 33, "the rest": 1}, "shares_of_the_lowest_empty_state_percent": {"Fe 3d": 76, "Br 4p": 19, "the rest": 5}, "other_spins_edge_below_the_valence_band_top_eV": 0.6, "other_spins_edge_above_the_conduction_band_bottom_eV": 2.05, "top_and_bottom_have_opposite_spins": true}, "ground_state": {"method": "r²SCAN+U+rVV10", "program": "our DFT code", "energy_above_hull_meV_per_atom": 63, "magnetic_order": "ferrimagnetic", "kind_of_order_is_decided_in_this_method": false}, "notes_on_the_results": {"notes": ["The highest energy at which Rb 4p holds most of the states is −10.18 eV, and the next band begins 2.70 eV above that.", "The remaining notes are on the crystal's structure and ground state.", "The crystal's relaxation began in space group P-3 with 12 atoms in the primitive cell, and didn't keep that symmetry.", "Against the structure on which the magnetic orders were first compared, the lowest one's relaxation shifts atoms by up to 0.17 Å.", "The electrons with a U may settle in several states, and this is the lowest that a search found in this cell."]}, "run_times": {"this_property": ["Our DFT code, r²SCAN+U+rVV10 single point with density of states (12 atoms, 75 k-points, 600-point k-mesh for the density of states, spin-polarised): 2.3 min on 16 vCPUs (AMD EPYC)."]}}